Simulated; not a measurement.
{"material": "amorphous Ta₀.₉La₀.₁O₂.₄ on GaSb", "family": "amorphous insulators on silicon, germanium and other cubic channels", "design": {"channel": "GaSb", "host": "Ta", "guest": "La", "share": 0.1, "nitrogen": 0}, "what": "one periodic stack of amorphous Ta₀.₉La₀.₁O₂.₄ and GaSb(001), with two interfaces", "formula": "Ga48La4Ta38O113Sb40", "method": "A stack is periodic, with two abrupt interfaces on GaSb(001), and has no native oxide, interlayer, hydrogen or fixed charge. Both of the channel's faces end in Ga. The insulator has just enough extra anions to take the electrons of the faces' cut bonds. The insulator was melted and quenched between the faces by the learned potential PET-MAD, with every mass set to 25 u, under restraints that keep the channel whole, its back bonds free of anions, the anions apart and the film unpolarised. Then r²SCAN relaxed it for up to about eight steps at one k-point, with the channel's inner planes held, and lined up the two sides by the potentials at their atoms. The insulator's edges are medians over 6 cells of the glass alone, which PET-MAD quenched and r²SCAN relaxed. They are from PBE0 with 1/ε∞ of exact exchange, in one snapshot of PET-MAD's zero-point and 300 K vibrations. The channel's edges are HSE06's at r²SCAN's lattice, with the valence edge raised as spin–orbit coupling raises r²SCAN's. The code is our DFT code, but for the channel's lattice and spin–orbit shift and the glass's ε∞, which are VASP's.", "check_against_measurements": {"summary": "This method failed its check, against internal photoemission from one group on 12 channels and photoemission from seven groups on silicon. Between channels, a change in the insulator's conduction edge over the channel's valence edge was 0.68 eV off (root mean square), where 0.5 was allowed and predicting no change gives 0.70. A change of insulator was 0.69 eV off for electrons, against 0.64, and 0.87 for holes, against 0.92. Without silica, both were about twice as far off as predicting no change. Against internal photoemission, the conduction edges of insulators other than silica lay 0.5 eV too low on silicon, on average, and 0.5 eV too high on germanium. Barriers for holes were 0.7 eV too high on average, and Al₂O₃'s and HfO₂'s on silicon 0.9 to 2.3 eV too high. Nine of the alloy channels weren't compared, SiGe among them. The channel's gap, which the barrier for electrons subtracts, is unchecked, as are the density, the permittivity and the bonds.", "properties": {}}, "caveats": ["The potential feels no long-range field, and it sets where the ions near the interface end up, and so the interface's dipole. Melting eight pairs again in r²SCAN moved their mean barriers by up to 0.7 eV, and the standard errors leave that out.", "A stack has a gap if r²SCAN gives it over 0.3 eV at its one k-point. The others are averaged in, and the mean is unsound if they are the majority.", "By our own rule, a cell is partly crystallised if its cations' strongest Bragg peak is over half a perfect crystal's. Glassy ones have 0.15 to 0.4 of it, and some lie between.", "The hybrid's gaps of these glasses can miss those of real films by about 2 eV either way. Silica's is 9.9 eV against a measured 8.9 (Afanas'ev and Stesmans, 2000)."], "this_stack": {"electron_barrier_ev": 1.015, "hole_barrier_ev": 4.043, "r2scan_gap_at_one_k_point_ev": 1.113}, "mean_of_all_stacks": {"electron_barrier_ev": 1.323, "hole_barrier_ev": 3.733, "percent_with_a_gap": 100.0}, "partly_crystallised": false, "strongest_bragg_peak_of_the_cations": 0.199, "mean_atom_of_the_channel_faces": {"bonds_to_insulator_anions": 2.125, "bonds_to_insulator_cations": 0.0, "bonds_along_the_face": 0.0, "share_with_under_four_bonds": 0.0}, "largest_force_left_ev_angstrom": 0.085, "quench_ps": 13.8, "structure_from_learned_potential": {"lattice_angstrom": [[12.272, 0.0, 0.0], [0.0, 12.272, 0.0], [0.0, 0.0, 33.061]], "sites_fractional": [["Ga", 0.9722, 0.9945, 0.457], ["Ga", 0.2754, 0.2817, 0.462], ["Ga", 0.0152, 0.5106, 0.4519], ["Ga", 0.2172, 0.7156, 0.467], ["Ga", 0.5413, 0.05, 0.4694], ["Ga", 0.6991, 0.2687, 0.4995], ["Ga", 0.4756, 0.4735, 0.4685], ["Ga", 0.7566, 0.8049, 0.4666], ["Sb", 0.1346, 0.3748, 0.4109], ["Sb", 0.3807, 0.1282, 0.4214], ["Sb", 0.1233, 0.871, 0.4205], ["Sb", 0.3745, 0.6238, 0.4214], ["Sb", 0.6329, 0.3708, 0.4269], ["Sb", 0.8598, 0.1467, 0.421], ["Sb", 0.6238, 0.8993, 0.4165], ["Sb", 0.8657, 0.6409, 0.421], ["Ga", 0.9972, 0.2434, 0.3718], ["Ga", 0.2523, 0.0003, 0.3741], ["Ga", 0.9985, 0.7506, 0.3721], ["Ga", 0.2576, 0.5067, 0.3697], ["Ga", 0.506, 0.2537, 0.3746], ["Ga", 0.7608, 0.0122, 0.3711], ["Ga", 0.501, 0.753, 0.3742], ["Ga", 0.748, 0.5007, 0.3755], ["Sb", 0.125, 0.125, 0.3248], ["Sb", 0.375, 0.375, 0.3248], ["Sb", 0.125, 0.625, 0.3248], ["Sb", 0.375, 0.875, 0.3248], ["Sb", 0.625, 0.125, 0.3248], ["Sb", 0.875, 0.375, 0.3248], ["Sb", 0.625, 0.625, 0.3248], ["Sb", 0.875, 0.875, 0.3248], ["Ga", 0.0, 0.0, 0.2784], ["Ga", 0.25, 0.25, 0.2784], ["Ga", 0.0, 0.5, 0.2784], ["Ga", 0.25, 0.75, 0.2784], ["Ga", 0.5, 0.0, 0.2784], ["Ga", 0.75, 0.25, 0.2784], ["Ga", 0.5, 0.5, 0.2784], ["Ga", 0.75, 0.75, 0.2784], ["Sb", 0.125, 0.375, 0.232], ["Sb", 0.375, 0.125, 0.232], ["Sb", 0.125, 0.875, 0.232], ["Sb", 0.375, 0.625, 0.232], ["Sb", 0.625, 0.375, 0.232], ["Sb", 0.875, 0.125, 0.232], ["Sb", 0.625, 0.875, 0.232], ["Sb", 0.875, 0.625, 0.232], ["Ga", 0.0, 0.25, 0.1856], ["Ga", 0.25, 0.0, 0.1856], ["Ga", 0.0, 0.75, 0.1856], ["Ga", 0.25, 0.5, 0.1856], ["Ga", 0.5, 0.25, 0.1856], ["Ga", 0.75, 0.0, 0.1856], ["Ga", 0.5, 0.75, 0.1856], ["Ga", 0.75, 0.5, 0.1856], ["Sb", 0.125, 0.125, 0.1392], ["Sb", 0.375, 0.375, 0.1392], ["Sb", 0.125, 0.625, 0.1392], ["Sb", 0.375, 0.875, 0.1392], ["Sb", 0.625, 0.125, 0.1392], ["Sb", 0.875, 0.375, 0.1392], ["Sb", 0.625, 0.625, 0.1392], ["Sb", 0.875, 0.875, 0.1392], ["Ga", 0.0001, 0.0017, 0.0928], ["Ga", 0.245, 0.2539, 0.0915], ["Ga", 0.0066, 0.4963, 0.0894], ["Ga", 0.2464, 0.7534, 0.0918], ["Ga", 0.4979, 0.0006, 0.0907], ["Ga", 0.7462, 0.2538, 0.0929], ["Ga", 0.501, 0.4977, 0.0943], ["Ga", 0.7505, 0.7487, 0.0936], ["Sb", 0.1185, 0.3621, 0.0421], ["Sb", 0.3722, 0.1311, 0.0436], ["Sb", 0.1215, 0.8822, 0.0438], ["Sb", 0.3693, 0.6151, 0.0504], ["Sb", 0.6164, 0.3704, 0.0461], ["Sb", 0.8657, 0.1221, 0.0479], ["Sb", 0.6196, 0.8634, 0.0471], ["Sb", 0.8684, 0.6254, 0.0449], ["Ga", 0.9822, 0.2129, 0.9911], ["Ga", 0.218, 0.0409, 0.9987], ["Ga", 0.9628, 0.7839, 0.0023], ["Ga", 0.2783, 0.4658, 0.0023], ["Ga", 0.4699, 0.276, 0.9951], ["Ga", 0.758, 0.9766, 0.0044], ["Ga", 0.5174, 0.7045, 0.0061], ["Ga", 0.7106, 0.5223, 0.0023], ["O", 0.663, 0.7842, 0.9056], ["O", 0.2428, 0.315, 0.6006], ["O", 0.5847, 0.9032, 0.5876], ["Ta", 0.4775, 0.262, 0.835], ["O", 0.3913, 0.37, 0.8751], ["O", 0.8815, 0.0502, 0.5792], ["Ta", 0.1617, 0.5816, 0.5387], ["O", 0.5238, 0.9591, 0.916], ["Ta", 0.3169, 0.3449, 0.6579], ["Ta", 0.5812, 0.8457, 0.7834], ["Ta", 0.4742, 0.049, 0.5672], ["O", 0.9206, 0.6589, 0.6135], ["O", 0.2461, 0.7366, 0.8115], ["O", 0.6435, 0.5038, 0.619], ["O", 0.963, 0.1203, 0.9411], ["Ta", 0.7841, 0.5709, 0.6055], ["O", 0.9548, 0.4094, 0.4853], ["O", 0.0801, 0.1513, 0.8606], ["O", 0.6197, 0.741, 0.826], ["Ta", 0.9149, 0.0802, 0.6359], ["O", 0.0272, 0.5165, 0.5475], ["O", 0.4418, 0.2722, 0.6519], ["O", 0.1208, 0.5924, 0.4795], ["O", 0.0504, 0.9762, 0.8973], ["Ta", 0.3134, 0.2766, 0.7601], ["O", 0.847, 0.3622, 0.8764], ["La", 0.7481, 0.4149, 0.8159], ["O", 0.2265, 0.7216, 0.726], ["O", 0.6465, 0.7714, 0.7428], ["Ta", 0.6699, 0.7822, 0.5652], ["O", 0.7566, 0.1015, 0.6485], ["O", 0.5401, 0.8148, 0.6662], ["Ta", 0.237, 0.8174, 0.857], ["O", 0.63, 0.1403, 0.4976], ["O", 0.447, 0.6415, 0.7281], ["O", 0.5059, 0.1579, 0.8745], ["O", 0.8402, 0.4575, 0.5751], ["O", 0.7815, 0.8657, 0.696], ["O", 0.9291, 0.0581, 0.6969], ["O", 0.0347, 0.2888, 0.5696], ["O", 0.6416, 0.3687, 0.538], ["O", 0.9667, 0.3983, 0.7185], ["O", 0.2212, 0.0195, 0.9424], ["O", 0.7436, 0.4556, 0.9518], ["O", 0.3786, 0.8269, 0.8761], ["Ta", 0.1115, 0.1132, 0.9227], ["O", 0.0315, 0.6785, 0.7752], ["Ta", 0.9263, 0.9412, 0.5429], ["O", 0.214, 0.9649, 0.8422], ["O", 0.1736, 0.7245, 0.8961], ["O", 0.8667, 0.887, 0.981], ["Ta", 0.8817, 0.9376, 0.728], ["O", 0.0475, 0.4159, 0.6379], ["O", 0.5323, 0.4399, 0.704], ["Ta", 0.4589, 0.8188, 0.6171], ["O", 0.7096, 0.0372, 0.9555], ["O", 0.7436, 0.2138, 0.8054], ["Ta", 0.0707, 0.2369, 0.8068], ["O", 0.035, 0.8483, 0.5683], ["O", 0.018, 0.8608, 0.7257], ["O", 0.8278, 0.4921, 0.6576], ["O", 0.9354, 0.2339, 0.6504], ["Ta", 0.5705, 0.4801, 0.5612], ["O", 0.1953, 0.5707, 0.9734], ["O", 0.8317, 0.2715, 0.5252], ["O", 0.3507, 0.5567, 0.7863], ["O", 0.527, 0.1686, 0.791], ["O", 0.4913, 0.6433, 0.8981], ["O", 0.5187, 0.5472, 0.5149], ["Ta", 0.5937, 0.0901, 0.9182], ["O", 0.0186, 0.0223, 0.5104], ["O", 0.5146, 0.7112, 0.585], ["O", 0.6737, 0.6069, 0.6936], ["Ta", 0.0649, 0.7142, 0.7205], ["O", 0.0651, 0.1055, 0.6208], ["O", 0.716, 0.0837, 0.8788], ["Ta", 0.6735, 0.7531, 0.6831], ["O", 0.1241, 0.5747, 0.6877], ["O", 0.5826, 0.1291, 0.5966], ["Ta", 0.5026, 0.791, 0.911], ["Ta", 0.6174, 0.1676, 0.6502], ["O", 0.8573, 0.7842, 0.8661], ["O", 0.4461, 0.4035, 0.5754], ["Ta", 0.2371, 0.3633, 0.8787], ["Ta", 0.7244, 0.6947, 0.8627], ["Ta", 0.997, 0.7897, 0.619], ["O", 0.0591, 0.0819, 0.7895], ["O", 0.8953, 0.0168, 0.8408], ["O", 0.3099, 0.5044, 0.6462], ["La", 0.5445, 0.4746, 0.9139], ["O", 0.1643, 0.6325, 0.597], ["O", 0.6607, 0.7933, 0.5104], ["Ta", 0.7586, 0.0723, 0.8208], ["O", 0.0502, 0.8375, 0.8329], ["Ta", 0.8754, 0.4249, 0.9247], ["Ta", 0.929, 0.7475, 0.812], ["Ta", 0.0591, 0.9987, 0.8382], ["Ta", 0.339, 0.6949, 0.7637], ["O", 0.9389, 0.2855, 0.792], ["Ta", 0.6753, 0.4452, 0.6835], ["O", 0.3714, 0.1573, 0.7342], ["O", 0.5419, 0.2011, 0.9536], ["O", 0.7005, 0.6202, 0.5594], ["O", 0.3887, 0.3603, 0.4905], ["O", 0.5488, 0.9683, 0.7477], ["O", 0.4413, 0.3618, 0.7807], ["Ta", 0.4822, 0.4996, 0.7544], ["O", 0.107, 0.763, 0.6574], ["O", 0.6557, 0.9572, 0.8147], ["O", 0.4592, 0.7844, 0.9634], ["O", 0.8166, 0.0424, 0.7633], ["O", 0.3198, 0.3805, 0.7164], ["O", 0.9315, 0.9104, 0.6402], ["O", 0.1952, 0.4937, 0.8999], ["O", 0.2206, 0.2565, 0.5137], ["O", 0.939, 0.6465, 0.7004], ["O", 0.7044, 0.5527, 0.8788], ["O", 0.8304, 0.6282, 0.819], ["O", 0.3177, 0.2406, 0.8186], ["O", 0.1951, 0.2523, 0.9135], ["La", 0.8583, 0.9605, 0.914], ["O", 0.3359, 0.7432, 0.6407], ["O", 0.1907, 0.2561, 0.6681], ["O", 0.6516, 0.1833, 0.7174], ["O", 0.6013, 0.5223, 0.7839], ["O", 0.6726, 0.3122, 0.6534], ["O", 0.5155, 0.0764, 0.6771], ["O", 0.5963, 0.5982, 0.9795], ["O", 0.7444, 0.3967, 0.7298], ["O", 0.3931, 0.3957, 0.974], ["O", 0.4803, 0.99, 0.5164], ["O", 0.2312, 0.7166, 0.5225], ["Ta", 0.9771, 0.4942, 0.6791], ["O", 0.8134, 0.8381, 0.5665], ["Ta", 0.3209, 0.3191, 0.5488], ["O", 0.5898, 0.3602, 0.8498], ["O", 0.945, 0.3335, 0.96], ["O", 0.1334, 0.3568, 0.8368], ["O", 0.978, 0.5386, 0.9168], ["O", 0.8654, 0.8976, 0.4892], ["Ta", 0.2286, 0.6325, 0.6467], ["La", 0.8474, 0.2335, 0.727], ["O", 0.0279, 0.7215, 0.9578], ["O", 0.7206, 0.7259, 0.6283], ["O", 0.1243, 0.1587, 0.9831], ["O", 0.3865, 0.9499, 0.5982], ["Ta", 0.936, 0.3759, 0.5395], ["O", 0.858, 0.838, 0.7779], ["O", 0.3914, 0.1744, 0.5586], ["Ta", 0.5261, 0.1115, 0.7352], ["Ta", 0.1109, 0.6167, 0.9311], ["Ta", 0.0829, 0.2628, 0.6243], ["O", 0.1598, 0.2673, 0.7612], ["O", 0.4323, 0.809, 0.7839], ["O", 0.2597, 0.4714, 0.5413]]}, "structure_after_r2scan": {"lattice_angstrom": [[12.272, 0.0, 0.0], [0.0, 12.272, 0.0], [0.0, 0.0, 33.061]], "sites_fractional": [["Ga", 0.9725, 0.9898, 0.4551], ["Ga", 0.2688, 0.2851, 0.4603], ["Ga", 0.0158, 0.5101, 0.4519], ["Ga", 0.2158, 0.7161, 0.4664], ["Ga", 0.5307, 0.0433, 0.4676], ["Ga", 0.6812, 0.2615, 0.501], ["Ga", 0.4684, 0.4774, 0.4667], ["Ga", 0.758, 0.7989, 0.4622], ["Sb", 0.1329, 0.378, 0.4093], ["Sb", 0.3756, 0.1305, 0.421], ["Sb", 0.1221, 0.8688, 0.4197], ["Sb", 0.3721, 0.6271, 0.4207], ["Sb", 0.6236, 0.3675, 0.4282], ["Sb", 0.86, 0.1445, 0.4216], ["Sb", 0.6254, 0.9025, 0.4151], ["Sb", 0.8646, 0.6363, 0.421], ["Ga", 0.996, 0.243, 0.3714], ["Ga", 0.251, 0.9993, 0.3734], ["Ga", 0.9966, 0.7485, 0.3715], ["Ga", 0.2589, 0.5084, 0.3687], ["Ga", 0.5029, 0.2518, 0.3739], ["Ga", 0.7625, 0.014, 0.3698], ["Ga", 0.5014, 0.7546, 0.3736], ["Ga", 0.7453, 0.4965, 0.3756], ["Sb", 0.125, 0.125, 0.3248], ["Sb", 0.375, 0.375, 0.3248], ["Sb", 0.125, 0.625, 0.3248], ["Sb", 0.375, 0.875, 0.3248], ["Sb", 0.625, 0.125, 0.3248], ["Sb", 0.875, 0.375, 0.3248], ["Sb", 0.625, 0.625, 0.3248], ["Sb", 0.875, 0.875, 0.3248], ["Ga", 0.0, 0.0, 0.2784], ["Ga", 0.25, 0.25, 0.2784], ["Ga", 0.0, 0.5, 0.2784], ["Ga", 0.25, 0.75, 0.2784], ["Ga", 0.5, 0.0, 0.2784], ["Ga", 0.75, 0.25, 0.2784], ["Ga", 0.5, 0.5, 0.2784], ["Ga", 0.75, 0.75, 0.2784], ["Sb", 0.125, 0.375, 0.232], ["Sb", 0.375, 0.125, 0.232], ["Sb", 0.125, 0.875, 0.232], ["Sb", 0.375, 0.625, 0.232], ["Sb", 0.625, 0.375, 0.232], ["Sb", 0.875, 0.125, 0.232], ["Sb", 0.625, 0.875, 0.232], ["Sb", 0.875, 0.625, 0.232], ["Ga", 0.0, 0.25, 0.1856], ["Ga", 0.25, 0.0, 0.1856], ["Ga", 0.0, 0.75, 0.1856], ["Ga", 0.25, 0.5, 0.1856], ["Ga", 0.5, 0.25, 0.1856], ["Ga", 0.75, 0.0, 0.1856], ["Ga", 0.5, 0.75, 0.1856], ["Ga", 0.75, 0.5, 0.1856], ["Sb", 0.125, 0.125, 0.1392], ["Sb", 0.375, 0.375, 0.1392], ["Sb", 0.125, 0.625, 0.1392], ["Sb", 0.375, 0.875, 0.1392], ["Sb", 0.625, 0.125, 0.1392], ["Sb", 0.875, 0.375, 0.1392], ["Sb", 0.625, 0.625, 0.1392], ["Sb", 0.875, 0.875, 0.1392], ["Ga", 0.0012, 0.0002, 0.0925], ["Ga", 0.2465, 0.2515, 0.0915], ["Ga", 0.0063, 0.4957, 0.0893], ["Ga", 0.247, 0.7525, 0.0916], ["Ga", 0.4992, 0.9992, 0.0908], ["Ga", 0.749, 0.2505, 0.0925], ["Ga", 0.502, 0.4965, 0.0943], ["Ga", 0.7513, 0.7474, 0.0932], ["Sb", 0.1209, 0.3616, 0.0411], ["Sb", 0.3734, 0.1285, 0.0427], ["Sb", 0.1221, 0.8803, 0.0426], ["Sb", 0.3696, 0.6128, 0.0496], ["Sb", 0.618, 0.3682, 0.0457], ["Sb", 0.8673, 0.1182, 0.0461], ["Sb", 0.6193, 0.8609, 0.0458], ["Sb", 0.8687, 0.6236, 0.0432], ["Ga", 0.9916, 0.2135, 0.9925], ["Ga", 0.221, 0.0357, 0.9977], ["Ga", 0.9671, 0.7788, 0.0005], ["Ga", 0.2844, 0.4629, 0.0009], ["Ga", 0.4743, 0.2713, 0.9949], ["Ga", 0.7612, 0.9693, 0.0031], ["Ga", 0.516, 0.7039, 0.0048], ["Ga", 0.7097, 0.5213, 0.0018], ["O", 0.6527, 0.783, 0.9017], ["O", 0.2328, 0.3159, 0.5983], ["O", 0.5904, 0.9042, 0.5808], ["Ta", 0.4791, 0.265, 0.8355], ["O", 0.3988, 0.3672, 0.8762], ["O", 0.8785, 0.0373, 0.5769], ["Ta", 0.153, 0.5885, 0.5395], ["O", 0.5167, 0.9573, 0.914], ["Ta", 0.2996, 0.3532, 0.6555], ["Ta", 0.5766, 0.8449, 0.7799], ["Ta", 0.4824, 0.0615, 0.5586], ["O", 0.9183, 0.652, 0.6141], ["O", 0.24, 0.7342, 0.8049], ["O", 0.6385, 0.5, 0.6177], ["O", 0.9669, 0.1141, 0.9402], ["Ta", 0.7779, 0.5694, 0.6037], ["O", 0.9581, 0.4008, 0.4831], ["O", 0.0759, 0.1469, 0.8578], ["O", 0.621, 0.7378, 0.8205], ["Ta", 0.9189, 0.0643, 0.6325], ["O", 0.0193, 0.5183, 0.5449], ["O", 0.4221, 0.2828, 0.6499], ["O", 0.1173, 0.5959, 0.4796], ["O", 0.0541, 0.9726, 0.8944], ["Ta", 0.3111, 0.2838, 0.7584], ["O", 0.8453, 0.3576, 0.8759], ["La", 0.7567, 0.4124, 0.8154], ["O", 0.2314, 0.7025, 0.7173], ["O", 0.641, 0.7783, 0.7374], ["Ta", 0.6649, 0.778, 0.5592], ["O", 0.7594, 0.0842, 0.6478], ["O", 0.5451, 0.8222, 0.6606], ["Ta", 0.2276, 0.8104, 0.8519], ["O", 0.6, 0.1342, 0.5069], ["O", 0.4532, 0.6405, 0.7262], ["O", 0.5104, 0.1579, 0.8728], ["O", 0.8344, 0.46, 0.5718], ["O", 0.792, 0.8517, 0.6922], ["O", 0.9331, 0.0417, 0.6934], ["O", 0.0261, 0.2841, 0.5662], ["O", 0.6286, 0.3694, 0.5369], ["O", 0.9651, 0.3849, 0.7135], ["O", 0.2231, 0.0143, 0.9411], ["O", 0.7442, 0.4537, 0.9512], ["O", 0.368, 0.8201, 0.8734], ["Ta", 0.114, 0.1079, 0.9215], ["O", 0.0335, 0.6665, 0.7752], ["Ta", 0.9266, 0.9283, 0.54], ["O", 0.2115, 0.9595, 0.8367], ["O", 0.1669, 0.712, 0.8898], ["O", 0.8687, 0.8797, 0.9783], ["Ta", 0.8849, 0.926, 0.7267], ["O", 0.0354, 0.4111, 0.6329], ["O", 0.5309, 0.4376, 0.7026], ["Ta", 0.4611, 0.8307, 0.6121], ["O", 0.7092, 0.0282, 0.9535], ["O", 0.7442, 0.2054, 0.8022], ["Ta", 0.0647, 0.237, 0.8054], ["O", 0.0342, 0.8288, 0.5613], ["O", 0.021, 0.8498, 0.7263], ["O", 0.8223, 0.4874, 0.6547], ["O", 0.9308, 0.2209, 0.6464], ["Ta", 0.5621, 0.4841, 0.5593], ["O", 0.2052, 0.563, 0.9688], ["O", 0.8186, 0.2747, 0.5234], ["O", 0.3555, 0.5566, 0.7844], ["O", 0.5187, 0.1709, 0.7892], ["O", 0.4862, 0.6411, 0.8961], ["O", 0.5132, 0.5512, 0.5127], ["Ta", 0.5943, 0.0839, 0.9174], ["O", 0.0164, 0.015, 0.5087], ["O", 0.5101, 0.7169, 0.5807], ["O", 0.6712, 0.6047, 0.6901], ["Ta", 0.0612, 0.7004, 0.7201], ["O", 0.0656, 0.0983, 0.6167], ["O", 0.7153, 0.0768, 0.8766], ["Ta", 0.6735, 0.7509, 0.6789], ["O", 0.1155, 0.5659, 0.6852], ["O", 0.5881, 0.1314, 0.5947], ["Ta", 0.4924, 0.7895, 0.909], ["Ta", 0.6252, 0.1565, 0.6483], ["O", 0.8528, 0.7788, 0.8644], ["O", 0.435, 0.4123, 0.5739], ["Ta", 0.2413, 0.3538, 0.8741], ["Ta", 0.7185, 0.6933, 0.8607], ["Ta", 0.0099, 0.7718, 0.6142], ["O", 0.0523, 0.0807, 0.7868], ["O", 0.8936, 0.0072, 0.8388], ["O", 0.2993, 0.5148, 0.6438], ["La", 0.5423, 0.4767, 0.9162], ["O", 0.1493, 0.6532, 0.5986], ["O", 0.6563, 0.785, 0.5044], ["Ta", 0.7577, 0.0653, 0.8193], ["O", 0.0486, 0.8323, 0.8311], ["Ta", 0.8755, 0.4192, 0.9245], ["Ta", 0.9287, 0.7375, 0.8114], ["Ta", 0.058, 0.9966, 0.835], ["Ta", 0.339, 0.6908, 0.7598], ["O", 0.9341, 0.2888, 0.7891], ["Ta", 0.6727, 0.4403, 0.6804], ["O", 0.3671, 0.1649, 0.7321], ["O", 0.5444, 0.1946, 0.9526], ["O", 0.6917, 0.6145, 0.5571], ["O", 0.379, 0.3671, 0.4893], ["O", 0.5332, 0.9694, 0.7461], ["O", 0.4431, 0.3632, 0.7784], ["Ta", 0.4882, 0.4995, 0.7533], ["O", 0.1051, 0.7617, 0.6601], ["O", 0.651, 0.9562, 0.8107], ["O", 0.4528, 0.7801, 0.9615], ["O", 0.8184, 0.0318, 0.7611], ["O", 0.3073, 0.3858, 0.7153], ["O", 0.9441, 0.8966, 0.6332], ["O", 0.1971, 0.4827, 0.8957], ["O", 0.2138, 0.2609, 0.5121], ["O", 0.9338, 0.6374, 0.7014], ["O", 0.7003, 0.5519, 0.8774], ["O", 0.8306, 0.6189, 0.8181], ["O", 0.3128, 0.2595, 0.82], ["O", 0.1986, 0.2444, 0.9092], ["La", 0.8633, 0.9594, 0.913], ["O", 0.3366, 0.7526, 0.636], ["O", 0.1763, 0.2591, 0.6661], ["O", 0.6539, 0.1744, 0.717], ["O", 0.6096, 0.5203, 0.7814], ["O", 0.668, 0.3044, 0.6516], ["O", 0.5106, 0.0836, 0.6749], ["O", 0.5951, 0.5971, 0.978], ["O", 0.7445, 0.3892, 0.7253], ["O", 0.4002, 0.3924, 0.9731], ["O", 0.4631, 0.9798, 0.5119], ["O", 0.2301, 0.7174, 0.5217], ["Ta", 0.9731, 0.4867, 0.676], ["O", 0.8108, 0.8253, 0.5602], ["Ta", 0.3138, 0.325, 0.5469], ["O", 0.5949, 0.3584, 0.846], ["O", 0.9445, 0.3258, 0.9586], ["O", 0.1241, 0.3543, 0.8355], ["O", 0.9798, 0.531, 0.9163], ["O", 0.8666, 0.8904, 0.4855], ["Ta", 0.2283, 0.6479, 0.6486], ["La", 0.8461, 0.2213, 0.7253], ["O", 0.036, 0.7135, 0.9569], ["O", 0.7173, 0.7222, 0.6238], ["O", 0.1292, 0.1543, 0.9811], ["O", 0.3989, 0.9666, 0.5939], ["Ta", 0.9293, 0.3739, 0.5369], ["O", 0.8571, 0.8254, 0.7764], ["O", 0.3938, 0.184, 0.5536], ["Ta", 0.5212, 0.1139, 0.7342], ["Ta", 0.1139, 0.6084, 0.9286], ["Ta", 0.0752, 0.2567, 0.6211], ["O", 0.1584, 0.2622, 0.7608], ["O", 0.4282, 0.8062, 0.7811], ["O", 0.2489, 0.4774, 0.5424]]}, "definitions": "The barrier for holes is the channel's valence edge less the insulator's, and that for electrons is the insulator's conduction edge less the channel's. By our own rule, the glass's valence edge passes over one filled level for every 20 anions, which in oxides usually puts it 0.2 to 0.7 eV under the highest, and with nitrogen can put it further. Its conduction edge passes over up to as many empty levels that are spread over fewer than ten atoms.", "run_times": ["r²SCAN and HSE06 on the channel's crystal in our DFT code (8 atoms): 64 s on 16 vCPUs (AMD EPYC).", "melt, quench and vibrations of the glass with PET-MAD, 6 runs (102 atoms): 1,970 to 2,643 s each on 4 vCPUs (AMD EPYC).", "r²SCAN relaxation of the glass in our DFT code, 6 runs (102 atoms): 142 to 890 s each on 16 vCPUs (AMD EPYC, Intel Xeon).", "levels of the glass in our DFT code, once with HSE06 and twice with dielectric-dependent PBE0, 6 runs (102 atoms): 246 to 553 s each on 16 vCPUs (AMD EPYC).", "melt and quench of the insulator on the channel with PET-MAD, 10 runs (243 atoms): 782 to 2,846 s each on 16 vCPUs (AMD EPYC, Intel Xeon).", "r²SCAN relaxation of the stack in our DFT code, 10 runs (243 atoms): 350 to 1,229 s each on 16 vCPUs (AMD EPYC, Intel Xeon)."]}